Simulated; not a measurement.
{"formula": "Ta2Nb", "space_group": "I4/mmm", "property": "Bader charges", "method": {"name": "r²SCAN, with Bader's analysis of the density", "program": "our DFT code", "known_error": "In our tests on over 100 crystals, our DFT code's and VASP's mean charges of an element differed by 0.01 e in the median, and by about 0.3 e at most, in perchlorates, where our DFT code's match a calculation with all the electrons."}, "notes": ["A Bader charge is not an oxidation state: in a salt it's usually smaller, and in an alloy it also counts how the atoms share the space.", "Our own script averages the atoms' charges, and gives any maximum of the density on a bond between two like atoms of a non-metal or metalloid to those atoms.", "Electrons between the atoms, as in an electride, count as an atom's unless the density has a maximum there.", "The values leave out spin–orbit coupling."], "caution": "The crystal's structure or ground state is in some doubt; see the notes after the results.", "values": {"mean_charges_e": {"Ta": -0.05, "Nb": 0.1}, "mean_basin_volumes_Å3": {"Ta": 18.5, "Nb": 17.1}}, "structure": {"cell": {"a": 3.302, "c": 9.921}, "sites": [["Ta", "4e", 0, 0, 0.3348], ["Nb", "2a", 0, 0, 0]], "relaxed_in": "r²SCAN", "starting_structure": "a calculated one from the Open Quantum Materials Database"}, "ground_state": {"method": "r²SCAN", "program": "our DFT code", "energy_above_hull_meV_per_atom": 8, "magnetic_order": "none"}, "notes_on_the_results": {"notes": ["The remaining notes are on the crystal's structure and ground state.", "Another structure of this formula, one from OQMD in space group P-3m1, lies 8 meV per atom below the crystal."]}, "run_times": {"this_property": ["Our DFT code, r²SCAN single point with Bader charges (3 atoms, 4,000 k-points): 17 s on 4 vCPUs (AMD EPYC)."]}}